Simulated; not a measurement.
{"formula": "RbAmGeS4", "space_group": "P2_1", "property": "relaxed structure and formation energy", "method": {"name": "r²SCAN+rVV10", "program": "dft", "known_error": "On compounds of Pa to Cm in our tests, with or without rVV10, it missed over 50 measured formation enthalpies by 0.07 to 0.08 eV per atom and 147 volumes by 2.2% on average."}, "notes": ["DFT took every step of the relaxation. No distortion of lower symmetry was looked for, except any that an order of spins or orbitals brings, so the crystal may be unstable against one.", "The values with spin–orbit coupling rest on a further run, with no atom moved and the spins started along c. All the others leave it out. With Pa to Cm we haven't tested the coupling's effect on the formation energy against measurement, and it can differ much between functionals and between programs.", "The hull is built from a list of measured and predicted phases of these elements, in the same method. Most of those were relaxed by a learned potential and then loosely by DFT, which in a few left the potential's cell as it was.", "In our tests the cohesive energies of Th to Cm missed by up to 1 eV per atom.", "The density takes Am's mass number as 243.", "A label such as S1 counts that element's sites, in the structure's order.", "Our list of phases has no other structure of this formula, so none was compared.", "Nearly all the compounds of Am from which the hull is built are copies of like elements' compounds, so a missing competing phase is likelier than usual.", "A partly filled 5f shell has several states in r²SCAN, and a calculation can end in one that is up to 0.1 eV per atom above the lowest, with another gap and another ranking of the magnetic orders. In our tests against measurement, r²SCAN bound trivalent americium too weakly, by about 0.8 eV for each Am atom, and tetravalent by 0.4. So it can make americium divalent where it really isn't.", "The moments on americium are the spins alone, without the orbital moment. In trivalent americium, the usual kind, the orbital moment cancels the spin, so americium may really have no moment.", "Americium has no stable isotope, so this crystal is radioactive.", "Its two gaps alone don't show whether spin–orbit coupling has inverted the bands.", "With spin–orbit coupling a gap in r²SCAN+rVV10 is usually too narrow, unless the bands are inverted, so it needn't be nearer the real one than the gap without.", "r²SCAN+rVV10 can choose the wrong magnetic order, or give one to a crystal that really has none."], "caution": "Some of these results are doubtful; see the notes after them.", "values": {"formation_energy_eV_per_atom": -1.333, "energy_above_hull_meV_per_atom": 0, "cohesive_energy_eV_per_atom": 4.16, "band_gap_eV": 0.4, "gap_is_direct": false, "least_direct_gap_eV": 0.42, "density_g_per_cm3": 4.72, "volume_Å3_per_atom": 26.63, "magnetic_order": "ferromagnetic", "kind_of_order_is_decided_in_this_method": false, "net_moment_μB_per_formula_unit": 6.0, "formation_energy_with_spin_orbit_eV_per_atom": -1.344, "band_gap_with_spin_orbit_eV": 0.27, "dimensions_of_bonding": 3, "is_polar": true, "nearest_neighbours_Å": {"Ge–S": 2.19, "Am–S": 2.83, "Rb–S": 3.3}, "neighbours": {"Rb": "8 S at 3.30 to 3.64 Å [1 more S at 4.24 Å]", "Am": "7 S at 2.83 to 2.96 Å", "Ge": "4 S (1 at 2.19, 1 at 2.21 and 2 at 2.22 Å) [GeS₄ tetrahedron, angles 102 to 116°]", "S1": "1 Ge at 2.22 Å, 2 Am at 2.83 and 2.94 Å and 1 Rb at 3.30 Å", "S2": "1 Ge at 2.19 Å, 1 Am at 2.85 Å and 3 Rb (1 at 3.38, 1 at 3.44 and 1 at 3.64 Å)", "S3 and S4": "1 Ge at 2.21 to 2.22 Å, 2 Am at 2.85 to 2.96 Å and 2 Rb at 3.41 to 3.61 Å"}, "shortest_distances_of_other_pairs_Å": {"Am–Ge": 3.45, "Rb–Ge": 3.85}, "lowest_mixture_of_other_formulas": [{"formula": "Rb2Ge2S5", "space_group": "C2/c", "share_of_atoms": 0.643, "formation_energy_eV_per_atom": -0.922, "structure_is_from": "the Materials Project"}, {"formula": "Am3S4", "space_group": "I-43d", "share_of_atoms": 0.235, "formation_energy_eV_per_atom": -2.194, "structure_is_by_analogy": true}, {"formula": "Am10S19", "space_group": "P4_2/n", "share_of_atoms": 0.122, "formation_energy_eV_per_atom": -1.781, "structure_is_by_analogy": true}], "energy_above_that_mixture_meV_per_atom": -7}, "structure": {"cell": {"a": 6.572, "b": 6.738, "c": 8.867, "beta": 108.28}, "sites": [["Rb", "2a", 0.2368, 0, 0.4371], ["Am", "2a", 0.2645, 0.0313, 0.9452], ["Ge", "2a", 0.286, 0.4855, 0.1763], ["S", "2a", 0.0709, 0.4269, 0.9324], ["S", "2a", 0.091, 0.4841, 0.3359], ["S", "2a", 0.4682, 0.7487, 0.7818], ["S", "2a", 0.4816, 0.7579, 0.2001]], "relaxed_in": "r²SCAN+rVV10", "before_relaxation": {"source": "a guess, made by putting other elements into another crystal's structure, with its cell estimated from like compounds, by learned potentials and a fit to DFT's volumes", "space_group": "P2_1", "cell": {"a": 6.653, "b": 6.686, "c": 9.089, "beta": 108.13}, "sites": [["Rb", "2a", 0.2384, 0, 0.4385], ["Am", "2a", 0.2637, 0.0442, 0.9452], ["Ge", "2a", 0.2823, 0.4956, 0.1746], ["S", "2a", 0.0741, 0.4451, 0.9354], ["S", "2a", 0.0915, 0.4942, 0.3311], ["S", "2a", 0.4749, 0.7584, 0.7845], ["S", "2a", 0.4804, 0.7664, 0.2007]]}}, "notes_on_the_results": {"notes": ["Through its 7 S, Am shares edges with 2 Am and 3 Ge, and corners with 2 Am and 1 Ge. Through its 4 S, Ge shares edges with 3 Am, and a corner with 1 Am. That count leaves out Rb.", "The formation energy is relative to bcc Rb, double hcp Am (antiferromagnetic in r²SCAN+rVV10, unlike the real metal), diamond Ge and orthorhombic S₈.", "The relaxed crystal is itself among the listed phases, one built by analogy with a form of RbEuGeS₄.", "The magnetic order is undecided, since the lowest states are too close to rank with confidence.", "The band gap is indirect, from the zone-boundary point k = (0.5, 0, 0) to the zone-boundary point k = (0, 0, 0.5). Both edges of the gap belong to the majority spin. The least direct gap within one spin lies at a point near k = (0.07, 0, 0.4). r²SCAN puts the filled 5f levels of americium too high and the empty ones too low, so the real gap may be much wider than r²SCAN's. Here k is in the reciprocal axes of the conventional cell."]}, "run_times": {"relaxation_and_ground_state": ["r²SCAN+rVV10 single point (14 atoms, 24 k-points, spin-polarised): 2.4 min on 4 vCPUs (Intel Xeon).", "r²SCAN+rVV10 single point, 20 runs (spin-polarised): from 23 s (14 atoms, 72 k-points, light settings) to 3.2 min (56 atoms, 24 k-points, light settings) on 16 vCPUs, summing to 21 min.", "r²SCAN+rVV10 relaxation (14 atoms, 54 k-points, spin-polarised, 8 steps): 2.3 min on 16 vCPUs (AMD EPYC).", "r²SCAN+rVV10 single point with band energies, 4 runs (14 atoms, spin-polarised): from 46 s (120 k-points, bands at 10 k-points) to 77 s (120 k-points, bands at 129 k-points) on 16 vCPUs, summing to 4.2 min.", "r²SCAN+rVV10+SOC single point with band energies, 2 runs (14 atoms, 36 k-points): 2.0 min (bands at 19 k-points) and 21 min (with a search for the band edges over many further k-points) on 16 vCPUs.", "Together these used 14 vCPU-hours."]}}